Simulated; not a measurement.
{"formula": "PaGeSe3", "space_group": "Pmc2_1", "property": "magnetic ordering temperature, exchange couplings and magnons", "method": {"name": "r²SCAN+rVV10 fit to collinear orders' energies, with a classical Monte Carlo", "program": "The DFT code and UppASD 6.0.2", "known_error": "Our tests had too few crystals with such spins to give its error."}, "notes": ["The couplings are from the energies of collinear orders, with the relaxed crystal held. 14 runs were made, in cells of up to 20 atoms. The k-meshes have 36 to 72 points.", "The Curie–Weiss temperature is much rougher than an ordering temperature, and can have the wrong sign where couplings compete.", "With the same couplings, quantum spins S would have mean-field and Curie–Weiss temperatures (S + 1)/S times as large as these classical ones.", "The remaining notes are on the crystal's structure and ground state.", "Few compounds of Pa have been made, so a missing competing phase is likelier than usual.", "A partly filled 5f shell has several states in r²SCAN, and a calculation can end in one that is up to 0.1 eV per atom above the lowest, with another gap and another ranking of the magnetic orders.", "r²SCAN puts the filled 5f levels of protactinium too high and the empty ones too low, so the real gap may be much wider than r²SCAN's.", "The ground state's band edges weren't searched for again with spin–orbit coupling, so its gap with that may be too wide. The ground state's two gaps alone don't show whether spin–orbit coupling has inverted the bands.", "r²SCAN+rVV10 can choose the wrong magnetic order, or give one to a crystal that really has none."], "caution": "Some of these results are doubtful; see the notes after them.", "structure": {"cell": {"a": 3.738, "b": 11.161, "c": 6.851}, "sites": [["Pa", "2a", 0, 0.1216, 0], ["Ge", "2b", 0.5, 0.3746, 0.2644], ["Se", "2a", 0, 0.2368, 0.3774], ["Se", "2b", 0.5, 0.0274, 0.7077], ["Se", "2b", 0.5, 0.3098, 0.9149]], "relaxed_in": "r²SCAN+rVV10", "starting_structure": "a calculated one from the Alexandria database"}, "values": {"neel_temperature_K": null}, "ground_state": {"method": "r²SCAN+rVV10", "program": "dft", "energy_above_hull_meV_per_atom": 90, "magnetic_order": "antiferromagnetic"}, "notes_on_the_results": {"notes": ["Because of the f moments of Pa, none of the figures below is given as a value.", "They are fitted to E = −Σ J e·e over pairs of unit vectors, so a positive J favours parallel spins. There are 5 couplings, out to 9.1 Å, which take in those of longer bonds. Of the couplings, 2 are too small to tell from none, and taken as none. The fit has no separate term for one bond within that reach, at 7.48 Å, so its coupling is either missing or taken in by others. The model lacks a coupling between spins two steps apart along a row of neighbours, at 7.5 Å, which no order in a merely doubled cell can show. The fit misses the energies by 0.49 meV per spin, where those energies span 120 meV per spin. The spins are Pa 0.9 μB, by the orders' net moments. Spin–orbit coupling is left out, and the functional describes the f moments of Pa badly, so what follows may be far from the truth.", "The chief couplings in meV, each with the first atom's number of such neighbours and how their spins lie: Pa–Pa +55.0 (2 at 3.74 Å, parallel), −7.1 (2 at 4.37 Å, opposed), −1.6 (4 at 5.75 Å, opposed).", "All of one atom's couplings add up to: Pa +131 meV. In such a sum each counts as positive where it favours this order. In the model, parallel spins lie 21 meV per spin above this order, with the structure held.", "In the model this order is stable against every small turn, so no spiral, canting or other order lies lower. But the coupling that the model lacks, two steps along a row, can turn such an order into a spiral, and usually lowers the ordering temperature. So a spiral isn't ruled out for the crystal.", "In a classical Monte Carlo (UppASD) it orders at 169 K, against 505 K in mean field. In one direction its order has next to no stiffness, since its layers or chains are hardly coupled or since couplings cancel, and a lone layer or chain of such spins never quite orders. So the Monte Carlo's figure is only an estimate: the temperature at which the order spreads across the finite sample that was simulated, or across one of its layers. Whether and where the real crystal orders would depend on its anisotropy and on quantum fluctuations, which are left out. The Curie–Weiss temperature is +345 K for these classical spins.", "Magnons, by UppASD's linear spin-wave theory without anisotropy: their band is 512 meV wide, and long waves travel at 59 km/s in the fastest direction. The long waves' speed in the slowest direction couldn't be settled. The highest magnons lie above this calculation's gap of about 0.47 eV, though the theory assumes that they lie far below the electrons' own excitations. So their bandwidth may be far too high.", "The remaining notes are on the crystal's structure and ground state.", "The ground state's moments on protactinium are the spins alone, without the orbital moments that spin–orbit coupling brings. The real moments on protactinium, and their order, may be quite different, or they may vanish."]}, "run_times": {"this_property": ["r²SCAN+rVV10 single point, 13 runs (spin-polarised): from 18 s (10 atoms, 72 k-points) to 30 s (20 atoms, 48 k-points) on 16 vCPUs (Intel Xeon), summing to 5.1 min.", "r²SCAN+rVV10 single point (10 atoms, 72 k-points, spin-polarised): 31 s on 4 vCPUs (Intel Xeon).", "UppASD, classical Heisenberg Monte Carlo temperature scan with the model's ground state and spin waves (4 spins and 16 couplings per cell, supercells of some thousands of spins): 26 s on 16 vCPUs (AMD EPYC).", "Together these used 91 vCPU-minutes."]}}